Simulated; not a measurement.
{"material": "amorphous B₀.₈Al₀.₂O₁.₅ on monolayer WS₂", "family": "amorphous insulators on monolayer channels", "design": {"channel": "WS2", "host": "B", "guest": "Al", "share": 0.2, "nitrogen": 0}, "what": "one periodic stack of amorphous B₀.₈Al₀.₂O₁.₅ and monolayer WS₂, with two interfaces", "formula": "Al11W12B45H8O88S24", "method": "A stack is periodic, with one perfect trigonal prismatic sheet of 12 formula units between the two faces of a film of the insulator. The film was melted and quenched alone by the learned potential PET-MAD, with every mass set to 25 u, and four hydrogens on each face, which extra anions balance (two H₂O in an oxide). Restraints kept it within 21 Å, the anions apart, and each hydrogen on an anion near its face. That potential, with D3's dispersion, laid the sheet on the film and set the stack's height. Then r²SCAN+rVV10 relaxed its atoms for up to about eight steps at Γ, and r²SCAN at one other k-point lined up the sheet and the film's middle by the potentials at their atoms. The insulator's edges are medians over 6 cells of the glass alone, which PET-MAD quenched and r²SCAN relaxed. They are from PBE0 with 1/ε∞ of exact exchange, in one snapshot of PET-MAD's zero-point and 300 K vibrations. The sheet is cut from the 2H crystal, as r²SCAN+rVV10 relaxes that. Its edges are the free sheet's in HSE06, each moved as spin–orbit coupling moves r²SCAN's. The code is our DFT code, but for the crystal, the spin–orbit shifts and the glass's ε∞, which are VASP's.", "check_against_measurements": {"summary": "This method failed its check, against 20 barriers for holes by photoemission on MoS₂ and WS₂ of one or more layers. A change of insulator was 1.31 eV off (root mean square), where 0.5 was allowed and predicting no change gives 1.28. The values were 1.0 eV off, and the worst, one each of TiO₂ and ZnO, 2.5 eV. Three changes of channel on silica were 0.95 eV off, against 0.57. Six conduction edges by internal photoemission were from 0.4 eV too low to 1.4 eV too high. These figures are from before hydrogen was tethered to the anions in the melt. The channel's gap, which the barrier for electrons subtracts, is unchecked, as are the density, the permittivity and the bonds.", "properties": {}}, "caveats": ["The barriers rest on the dipoles of the film's faces, which the potential and the assumed amount of hydrogen set, and the standard errors leave that out. The potential feels no long-range field, and nothing keeps a film unpolarised. So a stack's barriers are for the film's middle, between faces whose own can differ by 2 eV. An insulator that is grown on a sheet may meet it quite differently, and its screening of the sheet's gap isn't included.", "A stack has a gap if r²SCAN gives it over 0.3 eV at its one k-point. The others are averaged in, and the mean is unsound if they are the majority.", "By our own rule, a cell is partly crystallised if its cations' strongest Bragg peak is over half a perfect crystal's. Glassy ones have 0.15 to 0.4 of it, and some lie between.", "The hybrid's gaps of these glasses can miss those of real films by about 2 eV either way. Silica's is 9.9 eV against a measured 8.9 (Afanas'ev and Stesmans, 2000).", "The quick quench leaves defects in some films, such as molecules of water, or silicon with under four anions."], "this_stack": {"electron_barrier_ev": 3.016, "hole_barrier_ev": 4.211, "r2scan_gap_at_one_k_point_ev": 2.481}, "mean_of_all_stacks": {"electron_barrier_ev": 3.099, "hole_barrier_ev": 4.127, "percent_with_a_gap": 100.0}, "partly_crystallised": false, "strongest_bragg_peak_of_the_cations": 0.14, "closest_pair_across_without_hydrogen": {"atoms": "S–B", "angstrom": 3.06}, "hydrogens_on_no_anion": 0, "quench_ps": 15.3, "structure_from_learned_potential": {"lattice_angstrom": [[10.97, 0.0, 0.0], [-5.485, 9.5, 0.0], [0.0, 0.0, 26.359]], "sites_fractional": [["W", 0.1667, 0.6692, 0.0606], ["S", 0.8345, 0.3362, 0.0021], ["S", 0.8339, 0.3361, 0.1206], ["W", 0.3336, 0.0032, 0.0607], ["S", 0.9999, 0.669, 0.0016], ["S", 0.001, 0.6697, 0.1203], ["W", 0.1671, 0.1696, 0.0611], ["S", 0.8338, 0.8364, 0.0015], ["S", 0.8334, 0.8362, 0.1201], ["W", 0.3342, 0.5024, 0.0606], ["S", 0.0006, 0.1699, 0.0019], ["S", 0.9999, 0.1695, 0.1204], ["W", 0.5006, 0.8359, 0.0608], ["S", 0.1668, 0.502, 0.0015], ["S", 0.1687, 0.5035, 0.1196], ["W", 0.5001, 0.3363, 0.0608], ["S", 0.1674, 0.0033, 0.0015], ["S", 0.1675, 0.0029, 0.1202], ["W", 0.6673, 0.669, 0.0607], ["S", 0.3336, 0.3357, 0.0017], ["S", 0.3339, 0.3368, 0.1203], ["W", 0.8338, 0.0027, 0.061], ["S", 0.5006, 0.6694, 0.0014], ["S", 0.5, 0.6694, 0.1198], ["W", 0.6674, 0.1696, 0.0612], ["S", 0.3346, 0.8368, 0.0016], ["S", 0.3336, 0.8364, 0.1193], ["W", 0.8338, 0.5027, 0.0612], ["S", 0.501, 0.1695, 0.0021], ["S", 0.5006, 0.1702, 0.12], ["W", 0.0003, 0.836, 0.0609], ["S", 0.6669, 0.5017, 0.0015], ["S", 0.6664, 0.5026, 0.1203], ["W", 0.0006, 0.3362, 0.0613], ["S", 0.6672, 0.0031, 0.0019], ["S", 0.6667, 0.0026, 0.1203], ["O", 0.7951, 0.7049, 0.771], ["B", 0.5343, 0.3499, 0.4552], ["O", 0.4902, 0.8959, 0.6699], ["O", 0.0812, 0.4552, 0.3994], ["B", 0.9686, 0.1042, 0.354], ["O", 0.3971, 0.78, 0.2263], ["O", 0.8485, 0.0216, 0.3802], ["O", 0.0533, 0.5068, 0.5607], ["B", 0.1419, 0.4572, 0.5545], ["O", 0.7426, 0.0525, 0.6739], ["O", 0.3229, 0.5385, 0.2405], ["O", 0.8554, 0.223, 0.799], ["O", 0.6309, 0.2136, 0.3314], ["B", 0.3745, 0.4947, 0.5473], ["O", 0.7088, 0.3482, 0.7719], ["O", 0.4384, 0.6272, 0.6517], ["B", 0.5459, 0.3629, 0.3603], ["B", 0.6984, 0.4337, 0.617], ["O", 0.4717, 0.182, 0.7896], ["B", 0.8496, 0.6715, 0.5879], ["O", 0.9516, 0.6895, 0.6231], ["B", 0.6577, 0.6588, 0.7578], ["O", 0.466, 0.8865, 0.4847], ["B", 0.9309, 0.4598, 0.5296], ["B", 0.1231, 0.5936, 0.6662], ["B", 0.3417, 0.1899, 0.3125], ["O", 0.0726, 0.2323, 0.3761], ["O", 0.8241, 0.1095, 0.8933], ["O", 0.1575, 0.0841, 0.6663], ["O", 0.1783, 0.989, 0.4062], ["O", 0.125, 0.863, 0.3281], ["O", 0.9938, 0.9331, 0.4638], ["B", 0.7448, 0.1654, 0.8969], ["O", 0.3492, 0.8605, 0.7642], ["O", 0.719, 0.6838, 0.4888], ["Al", 0.4956, 0.045, 0.3445], ["O", 0.2372, 0.967, 0.6139], ["O", 0.7259, 0.5472, 0.5853], ["B", 0.4762, 0.9359, 0.5326], ["B", 0.0446, 0.7224, 0.3379], ["B", 0.8161, 0.0421, 0.4295], ["O", 0.9224, 0.103, 0.4648], ["O", 0.1399, 0.1496, 0.5024], ["B", 0.0935, 0.6021, 0.8109], ["B", 0.6235, 0.9502, 0.6517], ["O", 0.1163, 0.2847, 0.8325], ["Al", 0.8815, 0.3795, 0.7704], ["O", 0.8129, 0.9819, 0.7853], ["B", 0.019, 0.0656, 0.4767], ["O", 0.8163, 0.3387, 0.5383], ["B", 0.0765, 0.8931, 0.4392], ["O", 0.3798, 0.5527, 0.7371], ["B", 0.0412, 0.6953, 0.4907], ["B", 0.4238, 0.5517, 0.7852], ["O", 0.5262, 0.4707, 0.4621], ["O", 0.3489, 0.0557, 0.6938], ["O", 0.6133, 0.107, 0.7457], ["O", 0.2211, 0.7035, 0.6377], ["O", 0.5062, 0.2983, 0.4058], ["O", 0.9518, 0.0774, 0.697], ["B", 0.5837, 0.578, 0.4953], ["O", 0.9702, 0.2446, 0.6363], ["O", 0.1104, 0.485, 0.807], ["O", 0.0992, 0.2525, 0.2471], ["O", 0.3226, 0.3555, 0.5381], ["Al", 0.8393, 0.6188, 0.8209], ["O", 0.9549, 0.5574, 0.7968], ["O", 0.5621, 0.6027, 0.7965], ["Al", 0.1462, 0.4282, 0.2514], ["O", 0.7379, 0.5158, 0.8687], ["O", 0.8473, 0.2235, 0.3083], ["B", 0.8053, 0.5195, 0.3432], ["O", 0.121, 0.6551, 0.3425], ["O", 0.1203, 0.7722, 0.5295], ["O", 0.4746, 0.9186, 0.3016], ["O", 0.027, 0.0537, 0.8381], ["O", 0.1309, 0.4422, 0.3221], ["O", 0.609, 0.3033, 0.604], ["B", 0.9115, 0.5876, 0.6599], ["O", 0.2315, 0.1564, 0.2822], ["O", 0.0302, 0.4719, 0.2246], ["O", 0.0553, 0.7611, 0.4438], ["Al", 0.9014, 0.1176, 0.8339], ["O", 0.5639, 0.0659, 0.5485], ["O", 0.3417, 0.0742, 0.3383], ["O", 0.9034, 0.6602, 0.339], ["B", 0.0932, 0.3598, 0.3684], ["O", 0.4276, 0.0105, 0.2291], ["Al", 0.6323, 0.2459, 0.5435], ["B", 0.5431, 0.9601, 0.4429], ["O", 0.9438, 0.5543, 0.4926], ["O", 0.6856, 0.0073, 0.4429], ["B", 0.2514, 0.0344, 0.6578], ["O", 0.4503, 0.2849, 0.9005], ["O", 0.478, 0.9816, 0.4044], ["O", 0.8778, 0.0151, 0.6065], ["B", 0.4351, 0.902, 0.2527], ["B", 0.1505, 0.1751, 0.8284], ["O", 0.7817, 0.4715, 0.6615], ["O", 0.2665, 0.9755, 0.822], ["B", 0.7822, 0.784, 0.5253], ["O", 0.565, 0.7129, 0.2446], ["Al", 0.7973, 0.11, 0.74], ["B", 0.4773, 0.6159, 0.6977], ["O", 0.9145, 0.3074, 0.7147], ["O", 0.2743, 0.1963, 0.8125], ["Al", 0.3963, 0.7342, 0.6172], ["B", 0.1905, 0.4268, 0.8213], ["O", 0.6197, 0.6697, 0.7098], ["O", 0.6712, 0.4851, 0.352], ["O", 0.878, 0.7815, 0.5582], ["O", 0.9965, 0.0681, 0.3085], ["O", 0.3311, 0.4973, 0.8246], ["O", 0.379, 0.835, 0.568], ["O", 0.1824, 0.7316, 0.8271], ["O", 0.9528, 0.7969, 0.8389], ["O", 0.5069, 0.5928, 0.5346], ["B", 0.0006, 0.3406, 0.6725], ["B", 0.2721, 0.8609, 0.8026], ["B", 0.8992, 0.1006, 0.649], ["B", 0.2097, 0.9694, 0.3588], ["O", 0.0471, 0.9574, 0.7418], ["O", 0.1215, 0.4696, 0.6673], ["B", 0.339, 0.1152, 0.8077], ["O", 0.852, 0.4254, 0.3359], ["O", 0.0163, 0.6005, 0.6921], ["O", 0.5599, 0.2838, 0.4918], ["O", 0.6719, 0.2219, 0.8973], ["O", 0.7438, 0.882, 0.5346], ["B", 0.426, 0.6736, 0.2381], ["O", 0.4486, 0.3204, 0.3207], ["B", 0.1018, 0.5308, 0.3545], ["Al", 0.2081, 0.8165, 0.5858], ["B", 0.1838, 0.2757, 0.5246], ["O", 0.2864, 0.5426, 0.5671], ["B", 0.0563, 0.0387, 0.7017], ["B", 0.7566, 0.9321, 0.5826], ["O", 0.6278, 0.8842, 0.6081], ["Al", 0.9244, 0.9005, 0.7896], ["B", 0.6003, 0.2156, 0.77], ["O", 0.0975, 0.3308, 0.5313], ["B", 0.1098, 0.1632, 0.2781], ["B", 0.7702, 0.2829, 0.325], ["Al", 0.4427, 0.9828, 0.7169], ["H", 0.0669, 0.5618, 0.2084], ["H", 0.3963, 0.9895, 0.1945], ["H", 0.7903, 0.1275, 0.2972], ["H", 0.5747, 0.6338, 0.2546], ["H", 0.0349, 0.8408, 0.8602], ["H", 0.5053, 0.3766, 0.8852], ["H", 0.7207, 0.4215, 0.8739], ["H", 0.517, 0.2521, 0.9034]]}, "structure_after_r2scan": {"lattice_angstrom": [[10.97, 0.0, 0.0], [-5.485, 9.5, 0.0], [0.0, 0.0, 26.359]], "sites_fractional": [["W", 0.159, 0.6791, 0.0585], ["S", 0.8261, 0.3462, 0.9998], ["S", 0.8265, 0.3465, 0.119], ["W", 0.3258, 0.0128, 0.0588], ["S", 0.9918, 0.6792, 0.9993], ["S", 0.9931, 0.6796, 0.1184], ["W", 0.1596, 0.1798, 0.0591], ["S", 0.8259, 0.8464, 0.9993], ["S", 0.8259, 0.8458, 0.1185], ["W", 0.326, 0.5126, 0.0587], ["S", 0.9928, 0.1797, 0.9997], ["S", 0.9928, 0.1797, 0.1187], ["W", 0.4925, 0.8458, 0.0588], ["S", 0.1589, 0.5121, 0.9992], ["S", 0.1599, 0.5134, 0.1183], ["W", 0.4926, 0.3462, 0.0591], ["S", 0.1592, 0.0131, 0.9994], ["S", 0.1592, 0.0127, 0.1185], ["W", 0.6593, 0.6792, 0.0588], ["S", 0.3261, 0.3459, 0.9993], ["S", 0.326, 0.3465, 0.1186], ["W", 0.8262, 0.0128, 0.0592], ["S", 0.4928, 0.6794, 0.9991], ["S", 0.4924, 0.6792, 0.1182], ["W", 0.6598, 0.1797, 0.0596], ["S", 0.326, 0.8462, 0.9991], ["S", 0.3254, 0.8455, 0.1177], ["W", 0.8258, 0.5126, 0.0591], ["S", 0.494, 0.1796, 0.0001], ["S", 0.4922, 0.1793, 0.1188], ["W", 0.9926, 0.8462, 0.0589], ["S", 0.6592, 0.5122, 0.9994], ["S", 0.6591, 0.5129, 0.1186], ["W", 0.9927, 0.3462, 0.0592], ["S", 0.6595, 0.0133, 1.0], ["S", 0.659, 0.012, 0.1189], ["O", 0.8027, 0.6861, 0.7649], ["B", 0.5584, 0.3592, 0.4548], ["O", 0.5019, 0.9009, 0.6661], ["O", 0.0753, 0.4327, 0.4097], ["B", 0.9512, 0.0857, 0.3649], ["O", 0.3405, 0.7432, 0.2324], ["O", 0.8344, 0.0183, 0.3944], ["O", 0.0746, 0.5263, 0.5607], ["B", 0.1635, 0.4784, 0.5527], ["O", 0.7528, 0.0604, 0.6686], ["O", 0.3011, 0.5115, 0.2455], ["O", 0.8711, 0.2063, 0.7951], ["O", 0.6272, 0.2131, 0.3243], ["B", 0.396, 0.5157, 0.5429], ["O", 0.7233, 0.3369, 0.775], ["O", 0.452, 0.6358, 0.6472], ["B", 0.5524, 0.3631, 0.3598], ["B", 0.7013, 0.4592, 0.6206], ["O", 0.48, 0.1751, 0.7858], ["B", 0.8632, 0.6867, 0.5875], ["O", 0.9682, 0.6932, 0.619], ["B", 0.6661, 0.6427, 0.7514], ["O", 0.4648, 0.9403, 0.4857], ["B", 0.9439, 0.4768, 0.5345], ["B", 0.1352, 0.5995, 0.6643], ["B", 0.3318, 0.1844, 0.322], ["O", 0.0674, 0.2121, 0.3836], ["O", 0.8038, 0.0715, 0.8885], ["O", 0.1706, 0.0969, 0.6671], ["O", 0.1656, 0.9928, 0.4054], ["O", 0.1413, 0.8482, 0.3339], ["O", 0.9982, 0.9468, 0.4687], ["B", 0.73, 0.1337, 0.8924], ["O", 0.3522, 0.855, 0.7587], ["O", 0.7419, 0.692, 0.4853], ["Al", 0.4983, 0.0429, 0.3404], ["O", 0.2342, 0.9689, 0.6133], ["O", 0.7303, 0.575, 0.59], ["B", 0.4828, 0.9666, 0.5365], ["B", 0.052, 0.7098, 0.3452], ["B", 0.8197, 0.0624, 0.4423], ["O", 0.933, 0.1211, 0.4749], ["O", 0.1566, 0.1644, 0.505], ["B", 0.1032, 0.5956, 0.8093], ["B", 0.6333, 0.9577, 0.6465], ["O", 0.1336, 0.2817, 0.8318], ["Al", 0.8962, 0.3686, 0.772], ["O", 0.806, 0.956, 0.7803], ["B", 0.0296, 0.081, 0.4823], ["O", 0.8294, 0.3636, 0.5502], ["B", 0.0715, 0.9007, 0.4406], ["O", 0.391, 0.5565, 0.7323], ["B", 0.0457, 0.7052, 0.4909], ["B", 0.4336, 0.5469, 0.78], ["O", 0.5467, 0.4794, 0.4588], ["O", 0.3605, 0.0594, 0.6909], ["O", 0.6232, 0.0995, 0.744], ["O", 0.2329, 0.71, 0.636], ["O", 0.5354, 0.3029, 0.4064], ["O", 0.9552, 0.0769, 0.695], ["B", 0.6043, 0.5907, 0.4903], ["O", 0.9839, 0.2499, 0.6344], ["O", 0.1152, 0.475, 0.8074], ["O", 0.0748, 0.226, 0.2572], ["O", 0.3438, 0.3754, 0.5366], ["Al", 0.8411, 0.6024, 0.8177], ["O", 0.965, 0.5506, 0.7949], ["O", 0.5702, 0.5854, 0.79], ["Al", 0.1264, 0.4031, 0.2602], ["O", 0.7454, 0.5036, 0.8672], ["O", 0.8449, 0.2125, 0.3181], ["B", 0.8084, 0.515, 0.3444], ["O", 0.1205, 0.6381, 0.3564], ["O", 0.1349, 0.7856, 0.5268], ["O", 0.4635, 0.9161, 0.2964], ["O", 0.0298, 0.0454, 0.83], ["O", 0.1248, 0.4241, 0.3317], ["O", 0.6084, 0.3301, 0.6071], ["B", 0.9241, 0.5983, 0.659], ["O", 0.2073, 0.1405, 0.3], ["O", 0.0099, 0.4514, 0.2375], ["O", 0.0466, 0.767, 0.4445], ["Al", 0.8872, 0.0834, 0.831], ["O", 0.5734, 0.0873, 0.559], ["O", 0.3444, 0.0711, 0.3436], ["O", 0.9114, 0.654, 0.3413], ["B", 0.0867, 0.3397, 0.3772], ["O", 0.3397, 0.9598, 0.2334], ["Al", 0.6441, 0.2677, 0.5498], ["B", 0.5592, 0.9967, 0.4462], ["O", 0.9487, 0.5639, 0.4958], ["O", 0.7, 0.0536, 0.459], ["B", 0.2593, 0.0402, 0.6569], ["O", 0.4194, 0.2283, 0.8884], ["O", 0.5133, 0.989, 0.3991], ["O", 0.8883, 0.0199, 0.6033], ["B", 0.3842, 0.8729, 0.2542], ["B", 0.1553, 0.1682, 0.8219], ["O", 0.7891, 0.4929, 0.6639], ["O", 0.2741, 0.9693, 0.8184], ["B", 0.804, 0.7945, 0.5213], ["O", 0.5338, 0.7082, 0.2462], ["Al", 0.8091, 0.1004, 0.7359], ["B", 0.4883, 0.6165, 0.6927], ["O", 0.9273, 0.3107, 0.7129], ["O", 0.2748, 0.1846, 0.802], ["Al", 0.4068, 0.7424, 0.6137], ["B", 0.2021, 0.4211, 0.8195], ["O", 0.6294, 0.6595, 0.7038], ["O", 0.6729, 0.4838, 0.3458], ["O", 0.8986, 0.7933, 0.5553], ["O", 0.9667, 0.042, 0.3189], ["O", 0.343, 0.4982, 0.8198], ["O", 0.388, 0.8504, 0.5675], ["O", 0.1945, 0.7256, 0.8241], ["O", 0.948, 0.7837, 0.8357], ["O", 0.5247, 0.6128, 0.5268], ["B", 0.0132, 0.3458, 0.6709], ["B", 0.2784, 0.8549, 0.7988], ["B", 0.9071, 0.1054, 0.6456], ["B", 0.2107, 0.9641, 0.3617], ["O", 0.0426, 0.9411, 0.7345], ["O", 0.134, 0.4756, 0.6652], ["B", 0.3458, 0.1089, 0.8034], ["O", 0.8499, 0.4155, 0.3437], ["O", 0.0282, 0.6061, 0.6899], ["O", 0.5824, 0.2984, 0.4938], ["O", 0.6638, 0.1972, 0.8907], ["O", 0.7567, 0.8856, 0.531], ["B", 0.3907, 0.6512, 0.2422], ["O", 0.4383, 0.3167, 0.3268], ["B", 0.0976, 0.5111, 0.3655], ["Al", 0.2123, 0.8208, 0.5851], ["B", 0.2038, 0.294, 0.5248], ["O", 0.3093, 0.5657, 0.5632], ["B", 0.0604, 0.0371, 0.6989], ["B", 0.7677, 0.9371, 0.5786], ["O", 0.638, 0.891, 0.6031], ["Al", 0.9254, 0.883, 0.7839], ["B", 0.6112, 0.2071, 0.7697], ["O", 0.1187, 0.3512, 0.5305], ["B", 0.0837, 0.1399, 0.2901], ["B", 0.7674, 0.2767, 0.3279], ["Al", 0.4515, 0.9831, 0.7141], ["H", 0.0512, 0.5374, 0.2185], ["H", 0.2816, 0.919, 0.2039], ["H", 0.7928, 0.1219, 0.3019], ["H", 0.5568, 0.6371, 0.2552], ["H", 0.0205, 0.8288, 0.8609], ["H", 0.4752, 0.3279, 0.8817], ["H", 0.7144, 0.4049, 0.8707], ["H", 0.4874, 0.2048, 0.9017]]}, "definitions": "The barrier for holes is the channel's valence edge less the insulator's, and that for electrons is the insulator's conduction edge less the channel's. By our own rule, the glass's valence edge passes over one filled level for every 20 anions, which in oxides usually puts it 0.2 to 0.7 eV under the highest, and with nitrogen can put it further. Its conduction edge passes over up to as many empty levels that are spread over fewer than ten atoms.", "run_times": ["r²SCAN and HSE06 on the channel in our DFT code, 2 runs (3 to 12 atoms): 22 to 28 s each on 16 vCPUs (AMD EPYC, Intel Xeon).", "melt, quench and vibrations of the glass with PET-MAD, 6 runs (125 atoms): 2,141 to 2,921 s each on 4 vCPUs (AMD EPYC).", "r²SCAN relaxation of the glass in our DFT code, 6 runs (125 atoms): 354 to 1,582 s each on 16 vCPUs (AMD EPYC, Intel Xeon).", "levels of the glass in our DFT code, once with HSE06 and twice with dielectric-dependent PBE0, 6 runs (125 atoms): 179 to 398 s each on 16 vCPUs (AMD EPYC, Intel Xeon).", "melt and quench of the film with PET-MAD, 16 runs (152 atoms): 2,791 to 3,656 s each on 4 vCPUs (AMD EPYC).", "relaxation of the sheet on the film with PET-MAD and D3, 16 runs (188 atoms): 478 to 703 s each on 4 vCPUs (AMD EPYC).", "r²SCAN+rVV10 relaxation of the stack in our DFT code, 16 runs (188 atoms): 52 to 246 s each on 16 vCPUs (AMD EPYC, Intel Xeon)."]}